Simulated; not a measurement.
{"material": "β-Al₀.₇₅In₀.₂₅GaO₃/β-Al₀.₅In₀.₅GaO₃ on β-Al₀.₇₅In₀.₂₅GaO₃(010)", "family": "junctions of β-Ga₂O₃'s alloys", "design": {"substrate": "beta-Al0.75In0.25GaO3", "face": "010", "first": "beta-Al0.75In0.25GaO3", "second": "beta-Al0.5In0.5GaO3"}, "junction": "β-Al₀.₇₅In₀.₂₅GaO₃/β-Al₀.₅In₀.₅GaO₃ on β-Al₀.₇₅In₀.₂₅GaO₃(010)", "structure": "β-gallia", "substrate": "β-Al₀.₇₅In₀.₂₅GaO₃", "face": "(010)", "method": {"program": "dft", "version": "0.2.0 for most permittivities and relaxations of superlattices", "settings": "PAW at 520 eV. Each layer is relaxed in r²SCAN as a strained bulk crystal. Its band edges are those of a dielectric-dependent hybrid, which is PBE0 with its share of exact exchange set once to the inverse of the layer's electronic permittivity in r²SCAN. r²SCAN adds the shifts from a finer k-mesh and from spin–orbit coupling. The potentials at the atoms of an r²SCAN superlattice line up the two layers, whose middles are held while the interfaces relax, and the barriers are the mean of its two interfaces'."}, "check_against_measurements": {"summary": "The barrier for electrons was compared with 10 measured junctions of β-(Al,Ga)₂O₃ on β-Ga₂O₃ (Bhuiyan et al., 2020, 2021 and 2023; Wakabayashi et al., 2018), each a valence offset from photoemission plus measured gaps, with up to 52% Al, which was rounded to eighths. Its mean error was 0.07 eV in a value and 0.12 eV in a change between two junctions, but nine of the ten come from one laboratory and are uncertain by 0.15 to 0.2 eV, and four are on (100), which isn't offered here since its calculated value depends by up to 0.2 eV on where the alloy's cell is cut. The barrier for holes, on which the type of alignment rests, failed its check, and the face's effect, alloys with In or more Al, other substrates and the gaps are unchecked.", "properties": {"barrier for electrons": {"bar": "met", "least_change_taken_as_resolved": "0.2 eV"}}, "failed": {"barrier for holes": "an error in a change of 0.133 eV, against a bar of 0.06 and 0.125 for predicting no change"}}, "warnings": "An alloy is one small ordered cell, the interfaces are undoped, and the atoms don't vibrate. Whether a layer could be grown, or would relax its strain, separate or take another structure, is untested.", "definitions": "The barrier for electrons is the second layer's conduction edge less the first's, and that for holes is the first's valence edge less the second's. Of the four methods, the last is the result, and the only one that the check against measurements speaks of. The substrate only sets the lattice in the plane. Strain is positive under tension, against a lattice that in an alloy is interpolated linearly between calculated ones.", "barriers_from_the_first_layer_into_the_second_eV": {"r²SCAN": {"electrons": -0.583, "holes": -0.114}, "HSE06": {"electrons": -0.589, "holes": -0.139}, "dielectric-dependent hybrid": {"electrons": -0.635, "holes": -0.213}, "that hybrid with spin–orbit coupling": {"electrons": -0.636, "holes": -0.212}}, "calculated_alignment": "straddling (type I)", "layers": [{"material": "β-Al₀.₇₅In₀.₂₅GaO₃", "is_an_ordered_model_of_an_alloy": true, "strains_along_the_cell_vectors_in_the_plane_percent": [0.0, 0.0], "principal_strains_in_the_plane_percent": [0.0, 0.0], "strain_along_the_growth_percent": -0.49, "mean_bonds_A": {"In–O": 2.13, "Al–O": 1.947, "Ga–O in tetrahedra": 1.844}, "electronic_permittivity_r2scan": 3.49, "share_of_exact_exchange": 0.287, "orbitals_of_the_edges_r2scan": {"valence": {"O 2p": 0.982, "Ga 3d": 0.01}, "conduction": {"O 2s": 0.294, "O 2p": 0.073, "In 5s": 0.153, "Al 3s": 0.122, "Ga 4s": 0.344, "Ga 4p": 0.009}}, "gap_eV": {"r²SCAN": 3.335, "HSE06": 4.442, "dielectric-dependent hybrid": 5.547, "that hybrid with spin–orbit coupling": 5.548}, "structure_before_relaxing_A": {"symbols": ["O", "O", "O", "O", "O", "O", "O", "O", "O", "O", "O", "O", "In", "Al", "Al", "Al", "Ga", "Ga", "Ga", "Ga"], "cell": [[5.79, 0.0, 0.0], [-2.845791, 11.933369, 0.0], [0.0, 0.0, 3.037]], "positions": [[0.167344, 1.969006, 0.0], [2.767448, 2.064473, 0.0], [0.076518, 5.918951, 0.0], [2.867691, 6.014418, 0.0], [0.176761, 9.868896, 0.0], [2.776865, 9.964363, 0.0], [4.290587, 0.047733, 1.5185], [1.599656, 3.902212, 1.5185], [4.19976, 3.997679, 1.5185], [-1.255551, 7.93569, 1.5185], [1.344553, 8.031157, 1.5185], [-1.346378, 11.885636, 1.5185], [3.004371, 4.057345, 0.0], [-0.060162, 7.876024, 0.0], [1.362733, 1.909339, 1.5185], [1.581476, 10.02403, 1.5185], [4.346929, 1.074003, 0.0], [-1.40272, 10.859366, 0.0], [0.020176, 4.892681, 1.5185], [2.924033, 7.040688, 1.5185]]}, "structure_after_relaxing_A": {"symbols": ["O", "O", "O", "O", "O", "O", "O", "O", "O", "O", "O", "O", "In", "Al", "Al", "Al", "Ga", "Ga", "Ga", "Ga"], "cell": [[5.79, 0.0, 0.0], [-2.845791, 11.933369, 0.0], [0.0, 0.0, 3.022105]], "positions": [[0.161648, 1.794958, -0.0], [2.673943, 1.900248, -0.0], [0.14448, 6.068286, 0.0], [2.919222, 6.204329, 0.0], [0.187159, 9.857999, -0.0], [2.715973, 9.954465, -0.0], [4.26565, -0.07098, 1.511052], [1.460451, 3.779613, 1.511052], [4.383364, 3.977913, 1.511052], [-1.143533, 7.99454, 1.511052], [1.336253, 8.132094, 1.511052], [-1.394857, 11.852549, 1.511052], [2.978129, 4.076707, 0.0], [0.004261, 7.948561, 0.0], [1.295653, 1.781348, 1.511052], [1.540155, 10.031874, 1.511052], [4.304867, 0.977028, -0.0], [-1.437656, 10.811824, -0.0], [0.067707, 5.015073, 1.511052], [2.979221, 7.245262, 1.511052]]}}, {"material": "β-Al₀.₅In₀.₅GaO₃", "is_an_ordered_model_of_an_alloy": true, "strains_along_the_cell_vectors_in_the_plane_percent": [-1.31, -1.9], "principal_strains_in_the_plane_percent": [-2.26, -1.16], "strain_along_the_growth_percent": 1.15, "mean_bonds_A": {"In–O": 2.128, "Al–O": 1.963, "Ga–O in tetrahedra": 1.839}, "electronic_permittivity_r2scan": 3.61, "share_of_exact_exchange": 0.277, "orbitals_of_the_edges_r2scan": {"valence": {"O 2p": 0.985, "Ga 3d": 0.01}, "conduction": {"O 2s": 0.281, "O 2p": 0.092, "In 5s": 0.212, "In 5p": 0.012, "Al 3s": 0.073, "Ga 4s": 0.316, "Ga 4p": 0.01}}, "gap_eV": {"r²SCAN": 2.639, "HSE06": 3.713, "dielectric-dependent hybrid": 4.699, "that hybrid with spin–orbit coupling": 4.7}, "structure_before_relaxing_A": {"symbols": ["O", "O", "O", "O", "O", "O", "O", "O", "O", "O", "O", "O", "In", "In", "Al", "Al", "Ga", "Ga", "Ga", "Ga"], "cell": [[5.79, 0.0, 0.0], [-2.845791, 11.933369, 0.0], [0.0, 0.0, 3.13228]], "positions": [[0.167344, 1.969006, 0.0], [2.767448, 2.064473, 0.0], [0.076518, 5.918951, 0.0], [2.867691, 6.014418, 0.0], [0.176761, 9.868896, 0.0], [2.776865, 9.964363, 0.0], [4.290587, 0.047733, 1.56614], [1.599656, 3.902212, 1.56614], [4.19976, 3.997679, 1.56614], [-1.255551, 7.93569, 1.56614], [1.344553, 8.031157, 1.56614], [-1.346378, 11.885636, 1.56614], [3.004371, 4.057345, 0.0], [-0.060162, 7.876024, 0.0], [1.362733, 1.909339, 1.56614], [1.581476, 10.02403, 1.56614], [4.346929, 1.074003, 0.0], [-1.40272, 10.859366, 0.0], [0.020176, 4.892681, 1.56614], [2.924033, 7.040688, 1.56614]]}, "structure_after_relaxing_A": {"symbols": ["O", "O", "O", "O", "O", "O", "O", "O", "O", "O", "O", "O", "In", "In", "Al", "Al", "Ga", "Ga", "Ga", "Ga"], "cell": [[5.79, 0.0, 0.0], [-2.845791, 11.933369, 0.0], [0.0, 0.0, 3.135751]], "positions": [[0.192921, 1.828492, -0.0], [2.680465, 1.868824, 0.0], [0.095822, 5.790957, 0.0], [2.848387, 6.142412, -0.0], [0.263744, 10.064546, -0.0], [2.751288, 10.104877, 0.0], [4.326256, 0.040013, 1.567876], [1.485888, 3.699715, 1.567876], [4.295087, 3.873582, 1.567876], [-1.350878, 8.059787, 1.567876], [1.458321, 8.233654, 1.567876], [-1.382047, 11.893356, 1.567876], [2.950402, 4.005605, -0.0], [-0.006193, 7.927764, 0.0], [1.303401, 1.771636, 1.567876], [1.640808, 10.161733, 1.567876], [4.335593, 1.008065, 0.0], [-1.391384, 10.925304, -0.0], [0.027456, 4.811748, 1.567876], [2.916753, 7.121621, 1.567876]]}}], "superlattice": {"thicknesses_A": {"β-Al₀.₅In₀.₅GaO₃": 11.0, "β-Al₀.₇₅In₀.₂₅GaO₃": 10.6}, "atoms_held": [2, 5, 9, 12, 16, 19, 22, 25, 29, 32, 36, 39, 44, 47, 50, 53, 58, 61, 64, 67, 71, 74, 78, 81, 85, 88, 93, 96, 100, 103, 107, 110, 113, 116, 121, 124, 127, 130, 135, 138], "structure_before_relaxing_A": {"symbols": ["O", "O", "O", "O", "O", "O", "O", "O", "O", "O", "O", "O", "O", "O", "O", "O", "O", "O", "O", "O", "O", "O", "O", "O", "O", "O", "O", "O", "O", "O", "O", "O", "O", "O", "O", "O", "O", "O", "O", "O", "O", "O", "In", "In", "In", "In", "In", "In", "In", "Al", "Al", "Al", "Al", "Al", "Al", "Al", "Ga", "Ga", "Ga", "Ga", "Ga", "Ga", "Ga", "Ga", "Ga", "Ga", "Ga", "Ga", "Ga", "Ga", "O", "O", "O", "O", "O", "O", "O", "O", "O", "O", "O", "O", "O", "O", "O", "O", "O", "O", "O", "O", "O", "O", "O", "O", "O", "O", "O", "O", "O", "O", "O", "O", "O", "O", "O", "O", "O", "O", "O", "O", "O", "O", "In", "In", "In", "Al", "Al", "Al", "Al", "Al", "Al", "Al", "Al", "Al", "Al", "Al", "Ga", "Ga", "Ga", "Ga", "Ga", "Ga", "Ga", "Ga", "Ga", "Ga", "Ga", "Ga", "Ga", "Ga"], "cell": [[5.79, 0.0, 0.0], [-2.845791, 11.933369, 0.0], [0.0, 0.0, 21.552496]], "positions": [[0.192921, 1.828492, -0.0], [0.192921, 1.828492, 3.135751], [0.192921, 1.828492, 6.271502], [0.192921, 1.828492, 9.407253], [2.680465, 1.868824, 3.135751], [2.680465, 1.868824, 6.271502], [2.680465, 1.868824, 9.407253], [0.095822, 5.790957, -0.0], [0.095822, 5.790957, 3.135751], [0.095822, 5.790957, 6.271502], [0.095822, 5.790957, 9.407253], [2.848387, 6.142412, 3.135751], [2.848387, 6.142412, 6.271502], [2.848387, 6.142412, 9.407253], [0.263744, 10.064546, -0.0], [0.263744, 10.064546, 3.135751], [0.263744, 10.064546, 6.271502], [0.263744, 10.064546, 9.407253], [2.751288, 10.104877, 3.135751], [2.751288, 10.104877, 6.271502], [2.751288, 10.104877, 9.407253], [4.326256, 0.040013, 1.567876], [4.326256, 0.040013, 4.703627], [4.326256, 0.040013, 7.839378], [1.485888, 3.699715, 1.567876], [1.485888, 3.699715, 4.703627], [1.485888, 3.699715, 7.839378], [1.485888, 3.699715, 10.975129], [4.295087, 3.873582, 1.567876], [4.295087, 3.873582, 4.703627], [4.295087, 3.873582, 7.839378], [-1.350878, 8.059787, 1.567876], [-1.350878, 8.059787, 4.703627], [-1.350878, 8.059787, 7.839378], [-1.350878, 8.059787, 10.975129], [1.458321, 8.233654, 1.567876], [1.458321, 8.233654, 4.703627], [1.458321, 8.233654, 7.839378], [-1.382047, 11.893356, 1.567876], [-1.382047, 11.893356, 4.703627], [-1.382047, 11.893356, 7.839378], [-1.382047, 11.893356, 10.975129], [2.950402, 4.005605, -0.0], [2.950402, 4.005605, 3.135751], [2.950402, 4.005605, 6.271502], [2.950402, 4.005605, 9.407253], [-0.006193, 7.927764, 3.135751], [-0.006193, 7.927764, 6.271502], [-0.006193, 7.927764, 9.407253], [1.303401, 1.771636, 1.567876], [1.303401, 1.771636, 4.703627], [1.303401, 1.771636, 7.839378], [1.640808, 10.161733, 1.567876], [1.640808, 10.161733, 4.703627], [1.640808, 10.161733, 7.839378], [1.640808, 10.161733, 10.975129], [4.335593, 1.008065, -0.0], [4.335593, 1.008065, 3.135751], [4.335593, 1.008065, 6.271502], [4.335593, 1.008065, 9.407253], [-1.391384, 10.925304, 3.135751], [-1.391384, 10.925304, 6.271502], [-1.391384, 10.925304, 9.407253], [0.027456, 4.811748, 1.567876], [0.027456, 4.811748, 4.703627], [0.027456, 4.811748, 7.839378], [2.916753, 7.121621, 1.567876], [2.916753, 7.121621, 4.703627], [2.916753, 7.121621, 7.839378], [2.916753, 7.121621, 10.975129], [0.161648, 1.794958, 12.486181], [0.161648, 1.794958, 15.508286], [0.161648, 1.794958, 18.530391], [2.673943, 1.900248, 12.486181], [2.673943, 1.900248, 15.508286], [2.673943, 1.900248, 18.530391], [2.673943, 1.900248, 0.0], [0.14448, 6.068286, 12.486181], [0.14448, 6.068286, 15.508286], [0.14448, 6.068286, 18.530391], [2.919222, 6.204329, 12.486181], [2.919222, 6.204329, 15.508286], [2.919222, 6.204329, 18.530391], [2.919222, 6.204329, 0.0], [0.187159, 9.857999, 12.486181], [0.187159, 9.857999, 15.508286], [0.187159, 9.857999, 18.530391], [2.715973, 9.954465, 12.486181], [2.715973, 9.954465, 15.508286], [2.715973, 9.954465, 18.530391], [2.715973, 9.954465, 0.0], [1.419859, 11.862389, 10.975128], [1.419859, 11.862389, 13.997233], [1.419859, 11.862389, 17.019338], [1.419859, 11.862389, 20.041443], [1.460451, 3.779613, 13.997233], [1.460451, 3.779613, 17.019338], [1.460451, 3.779613, 20.041443], [4.383364, 3.977913, 10.975128], [4.383364, 3.977913, 13.997233], [4.383364, 3.977913, 17.019338], [4.383364, 3.977913, 20.041443], [-1.143533, 7.99454, 13.997233], [-1.143533, 7.99454, 17.019338], [-1.143533, 7.99454, 20.041443], [1.336253, 8.132094, 10.975128], [1.336253, 8.132094, 13.997233], [1.336253, 8.132094, 17.019338], [1.336253, 8.132094, 20.041443], [-1.394857, 11.852549, 13.997233], [-1.394857, 11.852549, 17.019338], [-1.394857, 11.852549, 20.041443], [2.978129, 4.076707, 12.486181], [2.978129, 4.076707, 15.508286], [2.978129, 4.076707, 18.530391], [0.004261, 7.948561, 12.486181], [0.004261, 7.948561, 15.508286], [0.004261, 7.948561, 18.530391], [0.004261, 7.948561, 0.0], [1.295653, 1.781348, 10.975128], [1.295653, 1.781348, 13.997233], [1.295653, 1.781348, 17.019338], [1.295653, 1.781348, 20.041443], [1.540155, 10.031874, 13.997233], [1.540155, 10.031874, 17.019338], [1.540155, 10.031874, 20.041443], [4.304867, 0.977028, 12.486181], [4.304867, 0.977028, 15.508286], [4.304867, 0.977028, 18.530391], [-1.437656, 10.811824, 12.486181], [-1.437656, 10.811824, 15.508286], [-1.437656, 10.811824, 18.530391], [-1.437656, 10.811824, 0.0], [0.067707, 5.015073, 10.975128], [0.067707, 5.015073, 13.997233], [0.067707, 5.015073, 17.019338], [0.067707, 5.015073, 20.041443], [2.979221, 7.245262, 13.997233], [2.979221, 7.245262, 17.019338], [2.979221, 7.245262, 20.041443]]}, "structure_after_relaxing_A": {"symbols": ["O", "O", "O", "O", "O", "O", "O", "O", "O", "O", "O", "O", "O", "O", "O", "O", "O", "O", "O", "O", "O", "O", "O", "O", "O", "O", "O", "O", "O", "O", "O", "O", "O", "O", "O", "O", "O", "O", "O", "O", "O", "O", "In", "In", "In", "In", "In", "In", "In", "Al", "Al", "Al", "Al", "Al", "Al", "Al", "Ga", "Ga", "Ga", "Ga", "Ga", "Ga", "Ga", "Ga", "Ga", "Ga", "Ga", "Ga", "Ga", "Ga", "O", "O", "O", "O", "O", "O", "O", "O", "O", "O", "O", "O", "O", "O", "O", "O", "O", "O", "O", "O", "O", "O", "O", "O", "O", "O", "O", "O", "O", "O", "O", "O", "O", "O", "O", "O", "O", "O", "O", "O", "O", "O", "In", "In", "In", "Al", "Al", "Al", "Al", "Al", "Al", "Al", "Al", "Al", "Al", "Al", "Ga", "Ga", "Ga", "Ga", "Ga", "Ga", "Ga", "Ga", "Ga", "Ga", "Ga", "Ga", "Ga", "Ga"], "cell": [[5.79, 0.0, 0.0], [-2.845791, 11.933369, 0.0], [0.0, 0.0, 21.552496]], "positions": [[0.176505, 1.812639, 0.045922], [0.191305, 1.809218, 3.138556], [0.192921, 1.828492, 6.271502], [0.183836, 1.812744, 9.389118], [2.683345, 1.888256, 3.117008], [2.680465, 1.868824, 6.271502], [2.678218, 1.8876, 9.410996], [0.138949, 6.045039, 0.068453], [0.146535, 5.819225, 3.169015], [0.095822, 5.790957, 6.271502], [0.145924, 5.815816, 9.359702], [2.912833, 6.205764, 3.097017], [2.848387, 6.142412, 6.271502], [2.914126, 6.207334, 9.427967], [0.19213, 9.888433, 0.010215], [0.252811, 10.046301, 3.127345], [0.263744, 10.064546, 6.271502], [0.248163, 10.039282, 9.409695], [2.750641, 10.0574, 3.124891], [2.751288, 10.104877, 6.271502], [2.744781, 10.039644, 9.405127], [4.296545, -0.008795, 1.580895], [4.326256, 0.040013, 4.703627], [4.321931, 0.023846, 7.835694], [1.477583, 3.742971, 1.574661], [1.485888, 3.699715, 4.703627], [1.488263, 3.698715, 7.837167], [1.474041, 3.7401, 10.947887], [4.341594, 3.946552, 1.592106], [4.295087, 3.873582, 4.703627], [4.292336, 3.872246, 7.838382], [-1.232785, 8.022583, 1.360293], [-1.350878, 8.059787, 4.703627], [-1.349399, 8.082787, 7.85136], [-1.245801, 8.028962, 11.168007], [1.392023, 8.18936, 1.448572], [1.458321, 8.233654, 4.703627], [1.438264, 8.228618, 7.851027], [-1.382326, 11.879789, 1.570872], [-1.382047, 11.893356, 4.703627], [-1.382874, 11.890192, 7.839432], [-1.389072, 11.876122, 10.948453], [2.983915, 4.041234, 0.034742], [2.953317, 4.049715, 3.129365], [2.950402, 4.005605, 6.271502], [2.949441, 4.052851, 9.402442], [-0.033785, 7.923732, 3.084177], [-0.006193, 7.927764, 6.271502], [-0.04107, 7.915088, 9.458433], [1.303706, 1.783725, 1.584576], [1.303401, 1.771636, 4.703627], [1.303321, 1.774813, 7.83805], [1.596355, 10.102977, 1.576009], [1.640808, 10.161733, 4.703627], [1.627017, 10.139856, 7.828289], [1.586436, 10.099896, 10.94329], [4.322638, 0.987294, 0.036507], [4.326174, 1.004027, 3.130156], [4.335593, 1.008065, 6.271502], [4.320946, 1.002325, 9.394737], [-1.405406, 10.919827, 3.139004], [-1.391384, 10.925304, 6.271502], [-1.413241, 10.903454, 9.390292], [0.056316, 4.928804, 1.551671], [0.027456, 4.811748, 4.703627], [0.026422, 4.807582, 7.827627], [2.950881, 7.193563, 1.516542], [2.916753, 7.121621, 4.703627], [2.913549, 7.143938, 7.835404], [2.944128, 7.193654, 11.003062], [0.173709, 1.812199, 12.467297], [0.161648, 1.794958, 15.508286], [0.166421, 1.797218, 18.541308], [2.679103, 1.888512, 12.486165], [2.673943, 1.900248, 15.508286], [2.678542, 1.905314, 18.536422], [2.683462, 1.893046, 0.026896], [0.130978, 6.045188, 12.444156], [0.14448, 6.068286, 15.508286], [0.15169, 6.063893, 18.542561], [2.883138, 6.15099, 12.50512], [2.919222, 6.204329, 15.508286], [2.917728, 6.203113, 18.532506], [2.888312, 6.158347, 0.00608], [0.191033, 9.887922, 12.50052], [0.187159, 9.857999, 15.508286], [0.185905, 9.859852, 18.541158], [2.713921, 10.024974, 12.480285], [2.715973, 9.954465, 15.508286], [2.714119, 9.967864, 18.54568], [2.716414, 10.035811, 0.033437], [1.448631, 11.920531, 10.938371], [1.421907, 11.881227, 13.991934], [1.419859, 11.862389, 17.019338], [1.422857, 11.887344, 20.062198], [1.460748, 3.777912, 13.99407], [1.460451, 3.779613, 17.019338], [1.465677, 3.779294, 20.06478], [4.34221, 3.933928, 10.93061], [4.387166, 3.981417, 13.993098], [4.383364, 3.977913, 17.019338], [4.385878, 3.992795, 20.066741], [-1.1439, 7.978665, 14.02291], [-1.143533, 7.99454, 17.019338], [-1.136646, 7.970756, 20.029714], [1.384236, 8.182183, 11.080086], [1.341471, 8.134728, 13.994891], [1.336253, 8.132094, 17.019338], [1.348907, 8.138796, 20.062617], [-1.395944, 11.859277, 13.998635], [-1.394857, 11.852549, 17.019338], [-1.391743, 11.86584, 20.061661], [2.98054, 4.036119, 12.480152], [2.978129, 4.076707, 15.508286], [2.983181, 4.073491, 18.542808], [0.009695, 7.968869, 12.542981], [0.004261, 7.948561, 15.508286], [0.004531, 7.951007, 18.52392], [0.012463, 7.969425, -0.032563], [1.30155, 1.779297, 10.934051], [1.296902, 1.779755, 13.993699], [1.295653, 1.781348, 17.019338], [1.296857, 1.786171, 20.064616], [1.544497, 10.055241, 13.985922], [1.540155, 10.031874, 17.019338], [1.547591, 10.057365, 20.069891], [4.320646, 0.989347, 12.473586], [4.304867, 0.977028, 15.508286], [4.308268, 0.978463, 18.53639], [-1.424594, 10.839588, 12.46885], [-1.437656, 10.811824, 15.508286], [-1.436445, 10.82524, 18.546015], [-1.419909, 10.847348, 0.043591], [0.052316, 4.920389, 10.969828], [0.07257, 5.018709, 13.987881], [0.067707, 5.015073, 17.019338], [0.07697, 5.024285, 20.069738], [2.97935, 7.230064, 13.99384], [2.979221, 7.245262, 17.019338], [2.983243, 7.224789, 20.056135]]}}, "run_times": ["r²SCAN relaxation of a strained layer in the DFT code, 2 runs (20 atoms): 18 to 53 s each on 16 vCPUs (AMD EPYC, Intel Xeon).", "r²SCAN bands and permittivity of a strained layer in the DFT code, 2 runs (20 atoms): 78 to 137 s each on 16 vCPUs (AMD EPYC, Intel Xeon).", "r²SCAN, HSE06, dielectric-dependent hybrid and spin–orbit levels of a strained layer in the DFT code, 2 runs (20 atoms): 57 to 141 s each on 16 vCPUs (AMD EPYC).", "r²SCAN relaxation of the superlattice (140 atoms): 103 s on 16 vCPUs (AMD EPYC)."]}